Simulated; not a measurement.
{"series": "The ions of MCl5(NHMe2), in the gas", "what_changes": "the central atom, M", "about": "These values are gathered from the members' own records, and the series may have further members that aren't given here. A pair of members is compared in the methods that have both. The methods disagree on it if two put it in opposite orders, each by more than any stated margin, and it's otherwise too close to tell if one is within that margin. Signs are counted likewise. A percentage is null where the mean size is within the margin. Agreement between methods doesn't show that they're right.", "quantities": [{"quantity": "the vertical ionisation energy, in eV", "methods_and_checks": ["Single points in PySCF, in a triple-zeta basis with diffuse functions (quadruple zeta for CCSD(T)), on ωB97X-D3(BJ) structures, with a shared spin–orbit shift and, unless the value is vertical, zero-point energy. A member may never have been made. The check that follows covers only the members that are marked as within it. On 24 measured vertical ionisation energies of transition metals' compounds (d⁰ and d¹⁰ halides and oxides, metallocenes and two carbonyls), ωB97M-V is off by a mean of 0.22 eV (2.3%), which passes the limit of 5% that was set beforehand, as do its trends."], "members": [{"member": "NbCl5(NHMe2)", "ωB97M-V": 10.61, "PBE0-D3(BJ)": 10.1, "r²SCAN-D4": 9.82, "B2GP-PLYP-D3(BJ)": 10.42}, {"member": "TaCl5(NHMe2)", "note": "ωB97M-V lies 0.36 eV outside the other functionals' range for this value, so the main value is unsure. In smaller compounds of transition metals where it did so, CCSD(T) usually lay towards the others.", "ωB97M-V": 10.66, "PBE0-D3(BJ)": 10.13, "r²SCAN-D4": 9.84, "B2GP-PLYP-D3(BJ)": 10.3}, {"member": "MoCl5(NHMe2)", "note": "ωB97M-V lies 0.38 eV outside the other functionals' range for this value, so the main value is unsure. In smaller compounds of transition metals where it did so, CCSD(T) usually lay towards the others.", "ωB97M-V": 8.97, "PBE0-D3(BJ)": 8.59, "r²SCAN-D4": 8.21, "B2GP-PLYP-D3(BJ)": 8.18}, {"member": "WCl5(NHMe2)", "note": "ωB97M-V lies 0.35 eV outside the other functionals' range for this value, so the main value is unsure. In smaller compounds of transition metals where it did so, CCSD(T) usually lay towards the others.", "ωB97M-V": 8.42, "PBE0-D3(BJ)": 8.07, "r²SCAN-D4": 7.79, "B2GP-PLYP-D3(BJ)": 7.86}], "agreement": {"margin": 0.05, "all methods": {"on_each_member's_sign": {"agree": 4, "disagree": 0}, "on_each_pair's_order": {"agree": 5, "disagree": 0, "too_close_to_tell": 1}}, "PBE0-D3(BJ) against ωB97M-V": {"on_each_member's_sign": {"agree": 4, "disagree": 0}, "on_each_pair's_order": {"agree": 5, "disagree": 0, "too_close_to_tell": 1}, "mean_difference": -0.442, "mean_absolute_difference_as_percent_of_the_mean_size": 4.6, "mean_absolute_difference_in_changes_between_members_as_percent_of_their_mean_size": 8.0}, "r²SCAN-D4 against ωB97M-V": {"on_each_member's_sign": {"agree": 4, "disagree": 0}, "on_each_pair's_order": {"agree": 5, "disagree": 0, "too_close_to_tell": 1}, "mean_difference": -0.75, "mean_absolute_difference_as_percent_of_the_mean_size": 7.8, "mean_absolute_difference_in_changes_between_members_as_percent_of_their_mean_size": 7.2}, "B2GP-PLYP-D3(BJ) against ωB97M-V": {"on_each_member's_sign": {"agree": 4, "disagree": 0}, "on_each_pair's_order": {"agree": 5, "disagree": 0, "too_close_to_tell": 1}, "mean_difference": -0.475, "mean_absolute_difference_as_percent_of_the_mean_size": 4.9, "mean_absolute_difference_in_changes_between_members_as_percent_of_their_mean_size": 23.9}}}, {"quantity": "the adiabatic ionisation energy, in eV", "methods_and_checks": ["Single points in PySCF, in a triple-zeta basis with diffuse functions (quadruple zeta for CCSD(T)), on ωB97X-D3(BJ) structures, with a shared spin–orbit shift and, unless the value is vertical, zero-point energy. A member may never have been made. Each ion has the lowest form that any start reached. Other isomers weren't searched for, and may lie lower. The check that follows covers only the members that are marked as within it. On 23 measured adiabatic ionisation energies of transition metals' compounds (small oxides, carbonyls, Cp compounds and three monofluorides), ωB97M-V is off by a mean of 0.22 eV (2.9%), which passes the limit of 5% that was set beforehand, as do its trends."], "members": [{"member": "NbCl5(NHMe2)", "note": "NbCl5(NHMe2)⁺ has 1 stretched or broken Nb–N bond (4.61 Å). Without the long bond, its pieces are NbCl5 (Hirshfeld charge +0.18) and C2H7N (Hirshfeld charge +0.82). So this value isn't comparable with an intact ion's.", "ωB97M-V": 8.86, "PBE0-D3(BJ)": 8.63, "r²SCAN-D4": 8.53, "B2GP-PLYP-D3(BJ)": 8.88}, {"member": "TaCl5(NHMe2)", "note": "TaCl5(NHMe2)⁺ has 1 stretched or broken Ta–N bond (4.51 Å). Without the long bond, its pieces are TaCl5 (Hirshfeld charge +0.18) and C2H7N (Hirshfeld charge +0.81). So this value isn't comparable with an intact ion's.", "ωB97M-V": 9.02, "PBE0-D3(BJ)": 8.76, "r²SCAN-D4": 8.65, "B2GP-PLYP-D3(BJ)": 9.04}, {"member": "MoCl5(NHMe2)", "note": "ωB97M-V lies 0.35 eV outside the other functionals' range for this value, so the main value is unsure. In smaller compounds of transition metals where it did so, CCSD(T) usually lay towards the others. The triplet of MoCl5(NHMe2)⁺ lies too close to its singlet to be sure of its spin.", "ωB97M-V": 8.89, "PBE0-D3(BJ)": 8.53, "r²SCAN-D4": 8.24, "B2GP-PLYP-D3(BJ)": 8.21}, {"member": "WCl5(NHMe2)", "note": "ωB97M-V lies 0.32 eV outside the other functionals' range for this value, so the main value is unsure. In smaller compounds of transition metals where it did so, CCSD(T) usually lay towards the others.", "ωB97M-V": 8.24, "PBE0-D3(BJ)": 7.92, "r²SCAN-D4": 7.7, "B2GP-PLYP-D3(BJ)": 7.76}], "agreement": {"margin": 0.05, "all methods": {"on_each_member's_sign": {"agree": 4, "disagree": 0}, "on_each_pair's_order": {"agree": 5, "disagree": 0, "too_close_to_tell": 1}}, "PBE0-D3(BJ) against ωB97M-V": {"on_each_member's_sign": {"agree": 4, "disagree": 0}, "on_each_pair's_order": {"agree": 5, "disagree": 0, "too_close_to_tell": 1}, "mean_difference": -0.292, "mean_absolute_difference_as_percent_of_the_mean_size": 3.3, "mean_absolute_difference_in_changes_between_members_as_percent_of_their_mean_size": 19.0}, "r²SCAN-D4 against ωB97M-V": {"on_each_member's_sign": {"agree": 4, "disagree": 0}, "on_each_pair's_order": {"agree": 5, "disagree": 0, "too_close_to_tell": 1}, "mean_difference": -0.472, "mean_absolute_difference_as_percent_of_the_mean_size": 5.4, "mean_absolute_difference_in_changes_between_members_as_percent_of_their_mean_size": 47.7}, "B2GP-PLYP-D3(BJ) against ωB97M-V": {"on_each_member's_sign": {"agree": 4, "disagree": 0}, "on_each_pair's_order": {"agree": 5, "disagree": 0, "too_close_to_tell": 1}, "mean_difference": -0.28, "mean_absolute_difference_as_percent_of_the_mean_size": 3.4, "mean_absolute_difference_in_changes_between_members_as_percent_of_their_mean_size": 109.7}}}, {"quantity": "the adiabatic electron affinity, in eV"}, {"quantity": "the peak of the total cross section for ionisation by electrons, in Å²", "methods_and_checks": ["The binary-encounter-Bethe (BEB) model, on PySCF's Hartree–Fock orbitals with its threshold moved to DFT's ionisation energy, or on G₀W₀'s levels from ωB97X-D3(BJ). Both have core potentials beyond Ne. On 1 measured peak cross section of a transition metal's compound, BEB on Hartree–Fock's levels is off by 0.30 Å² (2.0%), but that is too few to judge."], "members": [{"member": "NbCl5(NHMe2)", "BEB on Hartree–Fock's levels": 26.0, "BEB on G₀W₀'s levels": 30.7}, {"member": "TaCl5(NHMe2)", "BEB on Hartree–Fock's levels": 25.9, "BEB on G₀W₀'s levels": 30.4}, {"member": "MoCl5(NHMe2)", "BEB on Hartree–Fock's levels": 26.4, "BEB on G₀W₀'s levels": 31.5}, {"member": "WCl5(NHMe2)", "BEB on Hartree–Fock's levels": 26.4, "BEB on G₀W₀'s levels": 31.4}], "agreement": {"BEB on G₀W₀'s levels against BEB on Hartree–Fock's levels": {"on_each_member's_sign": {"agree": 4, "disagree": 0}, "on_each_pair's_order": {"agree": 5, "disagree": 0, "too_close_to_tell": 1}, "mean_difference": 4.83, "mean_absolute_difference_as_percent_of_the_mean_size": 18.4, "mean_absolute_difference_in_changes_between_members_as_percent_of_their_mean_size": 110.5}}}, {"quantity": "the mean static electronic polarisability, in Å³", "methods_and_checks": ["ωB97M-V without its VV10 term, in PySCF, with all electrons in x2c-TZVPPall and diffuse functions. The polarisability is the electronic part alone, from the dipole in small static fields. The check that follows covers only the members that are marked as within it. On 16 measured polarisabilities (of hydrides, halides, three metallocenes and OsO4), ωB97M-V is off by a mean of 0.31 Å³ (3.6%), which passes the limit of 6% that was set beforehand, as do its trends."], "members": [{"member": "NbCl5(NHMe2)", "ωB97M-V": 23.2}, {"member": "TaCl5(NHMe2)", "ωB97M-V": 22.5}, {"member": "MoCl5(NHMe2)", "ωB97M-V": 23.7}, {"member": "WCl5(NHMe2)", "ωB97M-V": 23.2}]}]}